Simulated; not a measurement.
{"formula": "Tl2BiNpO8", "space_group": "Cmmm", "property": "magnetic ground state among collinear orders", "method": {"name": "r²SCAN", "program": "dft", "known_error": "On compounds of Ce, Yb and the actinides in our tests, it told rightly whether a magnet has a net moment or is an antiferromagnet in 29 of 41, and gave moments to 30 of 43 that have no magnetic order."}, "notes": ["The moments are spins alone, and a site's is that within a sphere whose radius is about 0.4 of its atom's shortest bond.", "A label such as O1 counts that element's sites, in the structure's order.", "The values with spin–orbit coupling rest on a further run, with no atom moved and the spins started along c. All the others leave it out. A small change in an actinide's spin doesn't show that the coupling matters little.", "A partly filled 5f shell has several states in r²SCAN, and a calculation can end in one that is up to 0.1 eV per atom above the lowest, with another gap and another ranking of the magnetic orders.", "The moments on neptunium are the spins alone, without the orbital moment, which opposes the spin and is usually as large or larger. The real moments on neptunium, and their order, may be quite different, or they may vanish.", "r²SCAN can give a metal moments that are too large, or that the real one lacks, and can choose the wrong order."], "caution": "Some of these results are doubtful; see the notes after them.", "values": {"magnetic_order": "antiferromagnetic", "kind_of_order_is_decided_in_this_method": true, "net_moment_μB_per_formula_unit": 0.0, "site_moments_μB": {"Bi": [0.03, -0.03], "Np": [1.08, -1.08], "O1": [0.06, -0.06], "O2": [0.03, -0.03]}, "with_spin_orbit": {"sizes_of_spin_moments_μB": {"Np": 1.0}}, "without_it_on_the_same_k_points": {"sizes_of_spin_moments_μB": {"Np": 1.09}}, "list_of_orders": [{"order": "the ground state's order (spins opposed in half of the Np–Np pairs at 5.06 Å and none at 6.91 Å)", "energy_meV_per_magnetic_atom": -6.8}, {"order": "spins opposed in half of the Np–Np pairs at 5.06 Å and all at 6.91 Å", "energy_meV_per_magnetic_atom": -1.7}, {"order": "spins opposed in all of the Np–Np pairs at 5.06 Å and none at 6.91 Å", "energy_meV_per_magnetic_atom": -1.5}, {"order": "spins opposed in none of the Np–Np pairs at 5.06 Å and all at 6.91 Å", "energy_meV_per_magnetic_atom": -0.8}, {"order": "parallel spins", "energy_meV_per_magnetic_atom": 0}]}, "structure": {"cell": {"a": 7.036, "b": 7.267, "c": 6.911}, "sites": [["Tl", "4k", 0, 0, 0.2514], ["Bi", "2b", 0.5, 0, 0], ["Np", "2c", 0.5, 0, 0.5], ["O", "4g", 0.1959, 0, 0], ["O", "4h", 0.2063, 0, 0.5], ["O", "8n", 0, 0.3155, 0.269]], "relaxed_in": "r²SCAN", "starting_structure": "a calculated one from the Alexandria database"}, "ground_state": {"method": "r²SCAN", "program": "dft", "energy_above_hull_meV_per_atom": 79}, "notes_on_the_results": {"notes": ["By their coarse meshes of k-points, the list's energies can be several meV off.", "Spins are opposed in half of the Np–Np pairs at 5.06 Å and in none at 6.91 Å. The spins form alternating (110) layers, 5.1 Å apart.", "This is the lowest state found from seven collinear starts. The list's distances and energies, per Np, are from rougher runs with fewer k-points, on the structure relaxed from parallel spins. With the full k-points, and relaxed only where that promised a gain, this state lies 6.8 meV per Np below parallel spins. Relaxing this order promised next to no gain, so its structure is the one to which the parallel start relaxed. The list leaves out further states, from −0.2 up.", "r²SCAN puts the filled 5f levels of neptunium too high and the empty ones too low, which can close a gap. Such salts are usually insulators, so the real crystal may well have a gap.", "Spin–orbit coupling takes the ground state's density of states at the Fermi level from 0.08 to 0.11 per eV per atom."]}}